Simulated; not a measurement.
{"formula": "MgZr2Au6", "space_group": "C2/m", "property": "Mössbauer parameters", "of": {"nucleus": "197Au"}, "method": {"name": "r²SCAN", "program": "dft", "known_error": "Those of linear gold(I) were 11 to 38% too small, and those of square-planar gold(III) up to 1.9 mm/s off, most of all where the measured one is near zero."}, "notes": ["Spin–orbit coupling is left out, which can move the gradients at and beside Au. In our tests it moved some heavy elements' by next to nothing, and Bi's in Bi₂Se₃ by over half.", "Where the asymmetry is near 1, the signs and Vzz's axis say little.", "The line was fitted to shifts from −1.47 to +2.45 mm/s, so one outside that range may be further off."], "structure": {"cell": {"a": 4.99, "b": 15.333, "c": 5.003, "beta": 119.56}, "sites": [["Mg", "2a", 0, 0, 0], ["Zr", "4h", 0, 0.1624, 0.5], ["Au", "4i", 0.331, 0, 0.6717], ["Au", "8j", 0.1672, 0.3334, 0.8318]], "relaxed_in": "r²SCAN", "starting_structure": "a calculated one from the Alexandria database"}, "values": {"sites": {"Au1": {"isomer_shift_mm_per_s": null, "quadrupole_splitting_mm_per_s": -1.26, "Vzz_1e21_V_per_m2": -10.5, "asymmetry": 0.93, "Vzz_axis": "towards a neighbouring Au"}, "Au2": {"isomer_shift_mm_per_s": null, "quadrupole_splitting_mm_per_s": -1.48, "Vzz_1e21_V_per_m2": -13.2, "asymmetry": 0.62, "Vzz_axis": "at 84° to its shortest bond (to Zr)"}}}, "ground_state": {"method": "r²SCAN", "program": "dft", "energy_above_hull_meV_per_atom": 35, "magnetic_order": "none"}, "notes_on_the_results": {"notes": ["The parameters are for atoms at rest. Velocities are for the γ ray of 77.3 keV. The splitting has the sign of eQVzz, for the ground level's tabulated quadrupole moment Q of +547 mb (Stone, IAEA, INDC(NDS)-0833, 2021). A site's number counts its element's sites in the structure's order.", "At Au1 the isomer shift comes out as +3.37 mm/s.", "At Au2 the isomer shift comes out as +4.07 mm/s.", "By Löwdin's projections in the DFT code, Au1's d orbitals hold 9.71 electrons, and dxy + dx²−y² − (dxz + dyz)/2 − dz² is +0.01, with z along the axis of Vzz; Au2's d orbitals hold 9.61 electrons, and dxy + dx²−y² − (dxz + dyz)/2 − dz² is +0.03, with z along the axis of Vzz. These counts move charge from anions to cations, so they compare only between sites with like neighbours, and to about 0.03 electron. A positive imbalance makes Vzz more positive, but uneven p orbitals, which aren't counted, often outweigh it.", "The isomer shift is against a source in Pt, from the density at the nucleus by a straight line that is fitted to the measured shifts of 12 sites. It misses those by nearly a fifth of their range, so the shift isn't given as a value."]}, "run_times": {"this_property": ["r²SCAN single point with electric field gradients (9 atoms, 3,072 k-points): 56 s on 16 vCPUs (Intel Xeon).", "r²SCAN single point with electric field gradients on a coarser k-mesh as a check (9 atoms, 1,404 k-points): 54 s on 16 vCPUs (Intel Xeon).", "r²SCAN single point (9 atoms, 600 k-points): 12 s on 16 vCPUs (AMD EPYC).", "Together these used 33 vCPU-minutes."]}}